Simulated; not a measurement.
{"formula": "Ba2MgPt4Ga3", "space_group": "P-4m2", "property": "orbital make-up of the electronic states", "method": {"name": "r²SCAN, with Löwdin's projections of the states", "program": "our DFT code", "known_error": "In our tests on 61 crystals, our DFT code and VASP agreed within 0.05 eV on a centre and 1 point on a share nine times in ten, but another choice of orbitals often changes a share by 10 to 60% of itself, and typically moves a centre by 0.1 eV, or by 0.3 for an early metal's d and 0.7 for a metal's p."}, "notes": ["Our DFT code projects the states on free atoms' orbitals, made orthogonal by Löwdin's method, and our own script averages over energy, so counts and shares are approximate.", "A shell's centre is the mean energy of the middle 80% of its filled states, over all its element's atoms, and its marks are the means around their 10% and 90% points. Its count includes its share of the bonds, so a formally empty shell has one too.", "Energies are from the Fermi level, and states are counted down to −12 eV, or −17 for Ba 5p, Ga 4s and Ga 4p. A shell may have gaps between its marks, so its centre is a mean and needn't be a level. Weight in a distant band can pull a mark far out, and the centre too.", "Densities of states are of both spins, and are converged to about 5%, except beside narrow peaks and in dips. Those at the Fermi level are averaged over about 0.1 eV, so beside a steep edge they take in its tail.", "The rest of the states lies in shells that aren't named, such as most elements' outer s, or in no orbital, as between the atoms. Most metals' empty p shells aren't projected on, so their neighbours' counts and shares take in part of that weight.", "The empty d shell of Ba is projected on for the shares, and not for the counts.", "The d shell of Ba is wide enough to take in part of the neighbours' states, so its weight at the Fermi level can be too high.", "These states are calculated without spin–orbit coupling, which would split Ba 5p and Pt 5d."], "structure": {"cell": {"a": 4.465, "c": 10.692}, "sites": [["Ba", "2g", 0, 0.5, 0.2568], ["Mg", "1a", 0, 0, 0], ["Pt", "1c", 0.5, 0.5, 0.5], ["Pt", "1d", 0, 0, 0.5], ["Pt", "2g", 0, 0.5, 0.8649], ["Ga", "1b", 0.5, 0.5, 0], ["Ga", "2g", 0, 0.5, 0.6166]], "relaxed_in": "r²SCAN", "starting_structure": "a calculated one from the Alexandria database"}, "values": {"filled_shells": {"Ba 5p": {"electrons_per_atom": 5.9, "centre_eV": -13.4, "lower_mark_eV": -13.6, "upper_mark_eV": -12.1}, "Pt 5d": {"electrons_per_atom": 9.2, "centre_eV": -3.29, "lower_mark_eV": -4.6, "upper_mark_eV": -2.2}, "Ga 4s": {"electrons_per_atom": 1.4, "centre_eV": -6.54, "lower_mark_eV": -8.3, "upper_mark_eV": -1.4}, "Ga 4p": {"electrons_per_atom": 2.3, "centre_eV": -3.25, "lower_mark_eV": -6.9, "upper_mark_eV": -0.4}}, "states_at_the_fermi_level_per_eV_per_atom": 0.47, "mean_states_per_eV_per_atom_in_ranges_from_the_fermi_level": {"−1.5 to 0 eV": 0.37, "−0.3 to 0 eV": 0.5, "0 to 0.3 eV": 0.49, "0 to 1.5 eV": 0.52}, "shares_at_the_fermi_level_percent": {"Ga 4p": 32, "Pt 5d": 26, "Ba 5d": 20, "Ga 4s": 6, "the rest": 17}, "states_at_the_fermi_level_per_eV_per_atom_of_its_element": {"Ba 5d": 0.46, "Pt 5d": 0.3, "Ga 4s": 0.097, "Ga 4p": 0.49}}, "ground_state": {"method": "r²SCAN", "program": "our DFT code", "energy_above_hull_meV_per_atom": 53, "magnetic_order": "none"}, "notes_on_the_results": {"notes": ["Within 1.5 eV of the Fermi level the density of states, per eV and atom and averaged over about 0.1 eV, is highest (0.64) at +0.75 eV. Within 1.5 eV of the Fermi level it is lowest (0.20) at −0.90 eV."]}, "run_times": {"this_property": ["Our DFT code, r²SCAN single point with density of states, 2 runs (10 atoms, 256 k-points, 1,350-point k-mesh for the density of states): 39 to 43 s each on 16 vCPUs (AMD EPYC).", "Of these, the runs added for the analysis of the shells (methods run: r²SCAN) used 11 vCPU-minutes.", "Of these, the runs added for the analysis of the Fermi level (methods run: r²SCAN) used 10 vCPU-minutes.", "A calculation may also rest on runs that weren't added for it."]}}